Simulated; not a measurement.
{"reaction": "[ZrCl₂(H₂O)₆]²⁺ + Cl⁻ ⇌ [ZrCl₃(H₂O)₄]⁺ + 2 H₂O", "what": "Binding of Cl⁻, to give Zr(IV) with 3 × chloride, at a net charge of +1", "ligand": {"name": "chloride", "as_a_neutral_molecule": "HCl", "SMILES_without_its_movable_protons,_and_with_its_donors_numbered": "[Cl-:1]"}, "about": "An equilibrium in water at 25 °C and infinite dilution, of the sort that decides what wet etches, cleans and polishes dissolve and keep in solution. A complex here has one central atom, and is given in its lowest form found, with whatever number of bound waters that has. Ions and ligands are crossed to fill series, so many of these species would really precipitate, polymerise or react further, or form too slowly to be seen, and none of that is considered.", "series": ["Binding of Cl⁻, to give M(IV) with 3 × chloride, at a net charge of +1", "Binding of L, with a charge of −1, to give Zr(IV) with 3 × L, at a net charge of +1", "Binding of Cl⁻, to give Zr(IV) with n × chloride, at a net charge of +4 − n"], "method": {"solvent": "There are two models of the water, both inside a continuum. The fuller one gives each solute 12 explicit outer waters, beyond any that are bound to its centre. The other has no outer waters. The continuum has no hydrogen bonds, and hydrates small or highly charged ions too weakly, so without outer waters a reaction that neutralises charge is often too favourable by many powers of ten.", "structures": "The learned potential OrbMol-v2, with a cheap continuum and corrections from DFT, searched the number of bound waters, the donors, the protons' places, the shape and the conformation. The lowest forms were then relaxed in B3LYP-D4 by PySCF, in C-PCM water with SMD's radii, with def2-SVP on H to F, def2-TZVP on heavier atoms (less the main groups' f functions), and diffuse functions on N, chalcogens and halogens. They were ranked by their free energy in ωB97M-V, the main method, less 8 kJ/mol for each bound water, which is our estimate of its gain from outer waters. The lowest was given outer waters, as were any close second and any likely form with one or two more bound waters, which may last only among outer ones. The lowest of those was then taken, by that method and the potential's vibrations, or by DFT's own where those were in doubt. It's used in every method. The model with no outer waters uses the form from which that cluster was begun, which needn't be its own lowest. Except under its clusters, a species is described below as it is with no outer waters.", "outer_waters": "The learned potential searched about 250 arrangements of the outer waters on that form, and B3LYP-D4 relaxed the whole of the likeliest cluster in which the solute keeps its protons and ligands. Its vibrations are from one-sided differences of DFT's forces, less the potential's estimate of their anharmonic error. A solute X has the chemical potential of X(H₂O)₁₂, less that of (H₂O)₁₂ at a twelfth of the liquid's concentration. One minimum so stands for the liquid's many arrangements. Bound waters may come off as it relaxes, which leaves more than 12 outer ones, and those further ones are subtracted at water's own chemical potential. The solute's conformation isn't searched again among the waters, so it may keep an inner hydrogen bond that they would really open. A free ligand, or an ion with only water's ligands, usually has the mean of two or three independent searches. Any CCSD(T) value with outer waters is ωB97M-V's, plus what CCSD(T) changes in the reaction without them, in which each proton is for this counted as H₃O⁺ less H₂O. There is none if a species has another form among the waters.", "free_energies": "All methods share the terms for nuclear motion: a rigid rotor with B3LYP-D4's unscaled harmonic vibrations, from differences of its forces, with Grimme's free-rotor entropy for modes under about 100 cm⁻¹. Small imaginary wavenumbers, which waters' nearly free turns often give, count as real. The terms include the spin's multiplicity and the symmetry number, which for a complex and its clusters is that of its donors on the nearest ideal polyhedron, halved if it's chiral and its ligand isn't. A linear complex has the whole molecule's, if that is larger. Other forms, conformers and orbital degeneracy aren't counted. Solutes are at 1 mol/L, and water is the pure liquid.", "stand_ins": "So it searched again, with a closed-shell element standing in for the centre, for the outer waters of [ZrCl₂(H₂O)₆]²⁺, and for the outer waters of [ZrCl₃(H₂O)₄]⁺. DFT relaxed both results with the real element, and the second was taken if it was clearly lower or a new form.", "energies": "Final energies are single points by PySCF, in the def2-TZVPD basis with density fitting, in SMD's continuum of water at 25 °C, with SMD18's radii for Br and I and at least 2 Å for each metal. Elements past Kr have def2's scalar-relativistic core potentials, and there is no other relativity, no spin–orbit coupling and no counterpoise correction. The second continuum is C-PCM, with 1.2 times the van der Waals radii (1.32 Å for H, and at least 2.4 Å for metals) and no surface tensions. The values in a vacuum are on the same structures. There most ions with two or more negative charges don't bind their last electrons, which only the basis holds in. CCSD(T) is a composite estimate of its basis limit in a vacuum, with ωB97M-V's solvation energy added: Hartree–Fock in quadruple zeta, MP2's correlation extrapolated from triple and quadruple zeta (both by PySCF), and Psi4's DLPNO-CCSD(T) less its local MP2 in triple zeta, with its normal cut-offs, but for a tight one on pairs and looser ones on triples. The bases are jun-cc-pV(n+d)Z for H, B to F and Al to Cl, cc-pwCVnZ for the d block, and aug-cc-pwCVnZ less its highest diffuse shell for the heavier p block, with core potentials from Cu on. The d block's outer cores and the heavier p block's d shells are correlated, and other cores are frozen. On 14 small reactions of ours, the local approximation was 0.014 eV (0.6% of their mean size) from canonical CCSD(T) on average, and at most 0.04 eV (3%), and bound every complex a little too weakly. ", "water": "With outer waters, a water molecule's chemical potential is the step from (H₂O)₁₂ to (H₂O)₁₃, by the means of about 16 searches of each. Without them, it's that of one molecule in the continuum, at 55.34 mol/L.", "properties": "Charges, spins and Wiberg's bond orders are of ωB97M-V's orbitals in SMD, in intrinsic atomic orbitals that are built on the free atoms' Hartree–Fock orbitals. The frontier levels are that calculation's too, where the lowest empty one is often a diffuse state, and the dipole is about the centre of mass.", "tests": "Of 464 species that were searched again with twice the starts, 13 came out over 14 kJ/mol lower with outer waters, which is 2.5 powers of ten in a constant, and 13 as much higher. The largest fall was 25 kJ/mol. Of 925 searches of outer waters on ions that had several, 1 ended over 25 kJ/mol above their middle one, or the lower of two. Such a stray is left out, but wouldn't be noticed in a complex with a ligand, which nearly always has only one. In 189 reactions with no outer waters, ωB97M-V/def2-QZVPPD was 2.9 kJ/mol from the main method on average (4.2% of their free energies' mean size). In 189 reactions with no outer waters, ωB97M-V by Psi4 was 0.9 kJ/mol from the main method on average (1.3% of their free energies' mean size).", "runs": "The runs below include those on rival forms, whose warnings needn't apply to the forms that are used."}, "results": [{"model": "with 12 outer waters", "equation": "[ZrCl₂(H₂O)₆]²⁺ + Cl⁻ ⇌ [ZrCl₃(H₂O)₄]⁺ + 2 H₂O", "known_error": "Against 553 binding constants that were measured, or follow from measured constants, ωB97M-V's values with 12 outer waters were 2.5 powers of ten off on average (50% of their mean size), with a mean error of +1.8. The other methods' average misses were: PBE0-D3(BJ) 3.3, r²SCAN-D4 2.9, CCSD(T) 2.5 (on 131). Between like-charged cases that differ only in the ion or the ligand, the 2741 changes were off by 67% of their measured mean size, and 92% of the 1754 of a power of ten or more had the right sign. Within one oxidation state, the 2708 changes were off by 67% of their measured mean size, and 92% of the 1736 of a power of ten or more had the right sign. The check of ωB97M-V, whose marks were 2 powers of ten, 50% and 85%, was missed. For the 270 with a ligand that we class, like this one, as binding by one donor, the mean error was +0.3, with a standard deviation of 1.9. For the 137 with this case's charges, the mean error was +1.3, with a standard deviation of 2.0. For the 8 with this ion, the mean error was −1.1, with a standard deviation of 2.5. For the 39 with this ligand, the mean error was −1.0, with a standard deviation of 2.0.", "scatter": "Independent searches of one solute's outer waters scatter by about 6 kJ/mol, which here is a standard deviation of about 1.5 in the value.", "log₁₀ K of binding": {"ωB97M-V": -1.5, "PBE0-D3(BJ)": 0.1, "r²SCAN-D4": -1.2, "CCSD(T)": 1.0}, "agreement": "The 4 methods differ in sign, and span 2.5, or 167% of ωB97M-V's value. They share the structures and the model of the water, whose errors aren't in that spread."}, {"model": "with no outer waters", "equation": "[ZrCl₂(H₂O)₆]²⁺ + Cl⁻ ⇌ [ZrCl₃(H₂O)₄]⁺ + 2 H₂O", "known_error": "Against 553 binding constants that were measured, or follow from measured constants, ωB97M-V's values with no outer waters were 9.3 powers of ten off on average (185% of their mean size), with a mean error of +9.3. The other methods' average misses were: PBE0-D3(BJ) 10.0, r²SCAN-D4 10.1, LC-ωPBE-D3(BJ) 10.4, CCSD(T) 9.1 (on 188). Between like-charged cases that differ only in the ion or the ligand, the 2741 changes were off by 121% of their measured mean size, and 93% of the 1754 of a power of ten or more had the right sign. Within one oxidation state, the 2708 changes were off by 120% of their measured mean size, and 93% of the 1736 of a power of ten or more had the right sign. The check of ωB97M-V, whose marks were 2 powers of ten, 50% and 85%, was missed. For the 270 with a ligand that we class, like this one, as binding by one donor, the mean error was +6.9, with a standard deviation of 5.1. For the 137 with this case's charges, the mean error was +7.7, with a standard deviation of 4.2. For the 8 with this ion, the mean error was +14.1, with a standard deviation of 4.7. For the 39 with this ligand, the mean error was +8.3, with a standard deviation of 4.2.", "log₁₀ K of binding": {"ωB97M-V": 9.4, "PBE0-D3(BJ)": 11.7, "r²SCAN-D4": 10.5, "LC-ωPBE-D3(BJ)": 11.1, "CCSD(T)": 11.9}, "agreement": "The 5 methods agree in sign, and span 2.5, or 27% of ωB97M-V's value. They share the structures and the model of the water, whose errors aren't in that spread.", "in_another_continuum": {"ωB97M-V in C-PCM": 10.3}}], "free_energy's_parts_kJ_per_mol": {"ωB97M-V energy in a vacuum": -869.7, "ωB97M-V SMD solvation": 862.4, "B3LYP-D4 nuclear motion, with spin and symmetry": -46.4, "total with no outer waters": -53.7, "ωB97M-V change to the model with outer waters": 62.3, "total with 12 outer waters": 8.7}, "species": [{"species": "[ZrCl₂(H₂O)₆]²⁺", "spin": "singlet", "coordination_number": 8, "shape": "dodecahedral", "bonds_to_the_centre": [{"donor": "Cl", "B3LYP-D4_lengths_Å": [2.473, 2.474], "ωB97M-V_bond_orders": [0.81, 0.81]}, {"donor": "H₂O", "B3LYP-D4_lengths_Å": [2.241, 2.245, 2.283, 2.288, 2.324, 2.333], "ωB97M-V_bond_orders": [0.39, 0.39, 0.38, 0.37, 0.33, 0.33]}], "ωB97M-V_charges_e": {"Zr": 1.6, "Cl, on average": -0.46, "H₂O, on average": 0.22}, "most_positive_proton": {"on": "O", "ωB97M-V_charge_e": 0.451, "B3LYP-D4_bond_length_Å": 0.972}, "ωB97M-V_levels_eV": {"highest filled": -10.788, "lowest empty": -0.107}, "ωB97M-V_dipole_D": 23.17, "ωB97M-V_SMD_solvation_energy_kJ_per_mol": -1040.3, "CCSD_T1_diagnostic": 0.0146, "B3LYP-D4_zero_point_energy_kJ_per_mol": 404.6, "symmetry_number": 1.0, "searched": {"relaxations by the learned potential": 264, "constitutions ranked by DFT": 18, "forms that DFT began to relax": 6}, "other_forms": [{"form": "[ZrCl₂(H₂O)₅]²⁺", "spin": "singlet", "shape": "pentagonal bipyramidal", "donors": {"Cl": 2, "H₂O": 5}, "free_energy_above_it_with_no_outer_waters_kJ_per_mol": {"ωB97M-V": 4.7, "PBE0-D3(BJ)": -2.8, "r²SCAN-D4": 2.8, "LC-ωPBE-D3(BJ)": -0.3}}], "its_clusters_with_outer_waters": [{"hydrogen_bonds_given_to_the_outer_waters": 9, "hydrogen_bonds_taken_from_them": 1, "ωB97M-V_charge_on_them_e": 0.74, "B3LYP-D4_bonds_to_the_centre_Å": {"Cl": [2.508, 2.559], "H₂O": [2.18, 2.185, 2.271, 2.281, 2.289, 2.408]}, "ωB97M-V_chemical_potential_less_that_with_no_outer_waters_kJ_per_mol": -62.8}]}, {"species": "Cl⁻", "spin": "singlet", "ωB97M-V_most_negative_donor's_charge_e": -1.0, "ωB97M-V_levels_eV": {"highest filled": -8.9, "lowest empty": 2.17}, "ωB97M-V_dipole_D": 0.0, "ωB97M-V_SMD_solvation_energy_kJ_per_mol": -269.7, "CCSD_T1_diagnostic": 0.0066, "B3LYP-D4_zero_point_energy_kJ_per_mol": 0.0, "symmetry_number": 1, "its_clusters_with_outer_waters": [{"hydrogen_bonds_given_to_the_outer_waters": 0, "hydrogen_bonds_taken_from_them": 4, "ωB97M-V_charge_on_them_e": -0.25, "ωB97M-V_chemical_potential_less_that_with_no_outer_waters_kJ_per_mol": -32.2}, {"hydrogen_bonds_given_to_the_outer_waters": 0, "hydrogen_bonds_taken_from_them": 4, "ωB97M-V_charge_on_them_e": -0.27, "ωB97M-V_chemical_potential_less_that_with_no_outer_waters_kJ_per_mol": -30.5}, {"hydrogen_bonds_given_to_the_outer_waters": 0, "hydrogen_bonds_taken_from_them": 4, "ωB97M-V_charge_on_them_e": -0.26, "ωB97M-V_chemical_potential_less_that_with_no_outer_waters_kJ_per_mol": -31.9}]}, {"species": "[ZrCl₃(H₂O)₄]⁺", "spin": "singlet", "coordination_number": 7, "shape": "pentagonal bipyramidal", "opposite_each_other": ["Cl and Cl"], "bonds_to_the_centre": [{"donor": "Cl", "B3LYP-D4_lengths_Å": [2.445, 2.448, 2.476], "ωB97M-V_bond_orders": [0.8, 0.8, 0.8]}, {"donor": "H₂O", "B3LYP-D4_lengths_Å": [2.232, 2.24, 2.276, 2.299], "ωB97M-V_bond_orders": [0.42, 0.41, 0.37, 0.34]}], "ωB97M-V_charges_e": {"Zr": 1.46, "Cl, on average": -0.46, "H₂O, on average": 0.23}, "most_positive_proton": {"on": "O", "ωB97M-V_charge_e": 0.453, "B3LYP-D4_bond_length_Å": 0.973}, "ωB97M-V_levels_eV": {"highest filled": -10.657, "lowest empty": -0.18}, "ωB97M-V_dipole_D": 11.47, "ωB97M-V_SMD_solvation_energy_kJ_per_mol": -386.0, "CCSD_T1_diagnostic": 0.0145, "B3LYP-D4_zero_point_energy_kJ_per_mol": 269.3, "symmetry_number": 2, "searched": {"relaxations by the learned potential": 352, "constitutions ranked by DFT": 18, "forms that DFT began to relax": 9}, "other_forms": [{"form": "[ZrCl₃(H₂O)₅]⁺", "spin": "singlet", "shape": "dodecahedral", "donors": {"Cl": 3, "H₂O": 5}, "free_energy_above_it_with_no_outer_waters_kJ_per_mol": {"ωB97M-V": 7.3, "PBE0-D3(BJ)": 14.7, "r²SCAN-D4": 10.0, "LC-ωPBE-D3(BJ)": 13.7}}, {"form": "[ZrCl₃(H₂O)₃]⁺", "spin": "singlet", "shape": "octahedral", "donors": {"Cl": 3, "H₂O": 3}, "free_energy_above_it_with_no_outer_waters_kJ_per_mol": {"ωB97M-V": 7.0, "PBE0-D3(BJ)": -0.2, "r²SCAN-D4": 4.1, "LC-ωPBE-D3(BJ)": 3.5}}], "B3LYP-D4_harmonic_wavenumbers_cm⁻¹": "55 78 86 102 130 144 153 167 180 185 199 207 224 235 251 258 277 297 301 316 323 338 366 376 400 426 592 605 630 694 1537 1572 1583 1627 3715 3724 3726 3728 3798 3799 3800 3817", "B3LYP-D4_atoms_Å": "Zr 0.000 0.000 0.000; Cl -1.115 2.153 -0.503; Cl -0.973 -0.207 2.237; Cl 1.004 -0.369 -2.199; O 1.873 -0.910 0.921; O -0.253 -2.283 -0.086; O -1.991 -0.555 -0.863; O 1.503 1.579 0.478; H 2.255 -0.577 1.751; H 2.465 1.446 0.546; H -0.326 -2.814 0.726; H -2.309 -1.473 -0.831; H 1.341 2.524 0.313; H 0.244 -2.820 -0.727; H 1.962 -1.878 0.941; H -2.750 0.040 -0.969", "forms_compared_with_outer_waters": {"about": "Each is from its own search, and as DFT left it. Their free energies are by ωB97M-V and the learned potential's vibrations, and are unsure by about 10 kJ/mol. ", "forms": [{"form": "[ZrCl₃(H₂O)₄]⁺", "spin": "singlet", "shape": "pentagonal bipyramidal", "donors": {"Cl": 3, "H₂O": 4}, "free_energy_kJ_per_mol": 0}, {"form": "[ZrCl₃(H₂O)₅]⁺", "spin": "singlet", "shape": "square antiprismatic", "donors": {"Cl": 3, "H₂O": 5}, "free_energy_kJ_per_mol": 16}]}, "its_clusters_with_outer_waters": [{"hydrogen_bonds_given_to_the_outer_waters": 8, "hydrogen_bonds_taken_from_them": 2, "ωB97M-V_charge_on_them_e": 0.64, "B3LYP-D4_bonds_to_the_centre_Å": {"Cl": [2.48, 2.518, 2.533], "H₂O": [2.185, 2.192, 2.209, 2.275]}, "ωB97M-V_chemical_potential_less_that_with_no_outer_waters_kJ_per_mol": -50.1}], "the_first_cluster's_B3LYP-D4_atoms_Å": "Zr 0.000 0.000 0.000; Cl -0.333 2.254 -1.105; Cl -0.901 0.911 2.123; Cl 0.855 -1.253 -2.010; O 1.412 -1.260 1.106; O -1.150 -1.842 0.680; O -1.941 -0.135 -1.047; O 1.912 1.040 0.184; H 1.977 -0.974 1.886; H 2.778 0.580 0.374; H -0.984 -2.184 1.598; H -2.395 -1.013 -1.205; H 2.147 1.963 -0.133; H -1.093 -2.638 0.103; H 1.331 -2.257 1.131; H -2.201 0.451 -1.811; O -2.774 1.329 -3.131; H -2.138 2.055 -3.239; H -2.719 0.828 -3.961; O -3.149 -2.447 -1.629; H -3.356 -2.464 -2.576; H -2.465 -3.136 -1.505; O -0.896 -4.119 -0.860; H -0.406 -4.196 -1.695; H -1.287 -4.994 -0.703; O 4.329 -0.047 0.482; H 4.267 -0.845 -0.100; H 4.514 -0.381 1.374; O 2.771 -0.655 3.265; H 1.998 -0.732 3.882; H 3.043 0.275 3.312; O 1.226 -3.911 1.159; H 0.617 -4.126 0.425; H 2.127 -4.221 0.883; O -0.530 -3.000 3.053; H -1.168 -3.639 3.406; H 0.165 -3.529 2.601; O 3.725 -4.511 0.296; H 4.386 -4.463 1.003; H 3.857 -3.690 -0.235; O 0.445 -0.966 4.657; H 0.100 -1.748 4.163; H -0.036 -0.221 4.259; O 3.868 -2.164 -1.175; H 4.404 -2.201 -1.983; H 2.964 -1.938 -1.475; O 2.889 3.378 -0.534; H 3.838 3.095 -0.579; H 2.655 3.646 -1.435; O 5.415 2.331 -0.412; H 5.871 2.197 -1.257; H 5.134 1.431 -0.124"}], "run_times": ["a search by a learned potential (OrbMol-v2, with a cheap continuum), with single points by B3LYP-D4 in C-PCM water in PySCF, 3 runs (3 to 24 atoms): 18 to 312 s each on 8 vCPUs (AMD EPYC).", "relaxation of the likeliest forms by B3LYP-D4 in C-PCM water, in PySCF, 3 runs (18 to 24 atoms): 155 to 874 s each on 8 vCPUs (AMD EPYC).", "a search by a learned potential (OrbMol-v2, with a cheap continuum), with single points and forces by B3LYP-D4 in C-PCM water in PySCF, 2 runs (22 to 24 atoms): 273 to 332 s each on 8 vCPUs (Intel Xeon).", "relaxation of the likeliest forms by B3LYP-D4 in C-PCM water, in PySCF (3 atoms): 17 s on 4 vCPUs (AMD EPYC).", "vibrations by B3LYP-D4 in C-PCM water, in PySCF (3 atoms): 5 s on 4 vCPUs (AMD EPYC).", "def2-TZVPD single points in PySCF, in four functionals in SMD water, and in ωB97M-V also in C-PCM and a vacuum, 11 runs (1 to 21 atoms): 9 to 713 s each on 4 vCPUs (AMD EPYC, Intel Xeon).", "vibrations by B3LYP-D4 in C-PCM water, in PySCF, 6 runs (13 to 21 atoms): 239 to 623 s each on 16 vCPUs (AMD EPYC, Intel Xeon).", "a search of outer waters by a learned potential (OrbMol-v2, with a cheap continuum), 6 runs (37 to 57 atoms): 419 to 1,142 s each on 32 vCPUs (AMD EPYC).", "relaxation with outer waters by B3LYP-D4 in C-PCM water, in PySCF, 9 runs (37 to 57 atoms): 310 to 1,444 s each on 16 vCPUs (AMD EPYC, Intel Xeon).", "a search of outer waters by a learned potential (OrbMol-v2, with a cheap continuum), with a closed-shell stand-in for the centre, 3 runs (52 to 57 atoms): 690 to 1,614 s each on 32 vCPUs (AMD EPYC, Intel Xeon).", "vibrations with outer waters by B3LYP-D4 in C-PCM water, in PySCF, 8 runs (37 to 57 atoms): 642 to 2,838 s each on 32 vCPUs (AMD EPYC, Intel Xeon).", "def2-TZVPD single points in PySCF, in three functionals in SMD water, 2 runs (55 to 57 atoms): 805 to 922 s each on 32 vCPUs (AMD EPYC).", "single point by B3LYP-D4 in C-PCM water, in PySCF (1 atoms): 11 s on 4 vCPUs (AMD EPYC).", "def2-TZVPD single points in PySCF, in three functionals in SMD water, 3 runs (37 atoms): 535 to 639 s each on 8 vCPUs (AMD EPYC, Intel Xeon).", "def2-TZVPD single points in PySCF, in three functionals in SMD water (52 atoms): 1,419 s on 16 vCPUs (Intel Xeon)."]}